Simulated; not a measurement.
{"formula": "Ti6VMn2", "space_group": "C2/m", "property": "relaxed structure and formation energy", "method": {"name": "r²SCAN", "program": "dft", "known_error": "On magnetic metals in our tests, it missed measured formation enthalpies by 0.08 eV per atom and volumes by 2% on average. Its competing phases and elements may have used any of our builds. Put on one zero, their energies agreed within 0.13 meV per atom in nine of ten, but about one magnetic run in fifty ended in another state."}, "notes": ["A learned potential took the relaxation's first steps, and DFT finished it. No distortion of lower symmetry was looked for, except any that an order of spins or orbitals brings, so the crystal may be unstable against one.", "The hull is built from a list of measured and predicted phases of these elements, in the same method. Most of those were relaxed by a learned potential and then loosely by DFT, which in a few left the potential's cell as it was.", "In our tests the cohesive energies of 22 transition metals missed by 0.4 eV per atom on average, and a compound carries its elements' errors in proportion.", "The states at the Fermi level are averaged over about 0.1 eV.", "A label such as Ti1 counts that element's sites, in the structure's order.", "The formation energy is relative to ω-Ti (lower in r²SCAN than its usual form), bcc V and antiferromagnetic δ-Mn (lower in r²SCAN than its usual form).", "Our list of phases has no other structure of this formula, so none was compared.", "r²SCAN can give a metal moments that are too large, or that the real one lacks, and can choose the wrong order."], "structure": {"cell": {"a": 10.237, "b": 3.044, "c": 9.54, "beta": 106.38}, "sites": [["Ti", "4i", 0.0162, 0, 0.3479], ["Ti", "4i", 0.3368, 0, 0.1187], ["Ti", "4i", 0.3088, 0, 0.4083], ["V", "2a", 0, 0, 0], ["Mn", "4i", 0.3509, 0, 0.8062]], "relaxed_in": "r²SCAN", "before_relaxation": {"source": "a calculated one from the Alexandria database", "space_group": "C2/m", "cell": {"a": 9.912, "b": 3.021, "c": 9.424, "beta": 107.37}, "sites": [["Ti", "4i", 0.0204, 0, 0.3251], ["Ti", "4i", 0.3195, 0, 0.1185], ["Ti", "4i", 0.3192, 0, 0.4205], ["V", "2a", 0, 0, 0], ["Mn", "4i", 0.3457, 0, 0.7963]]}}, "values": {"formation_energy_eV_per_atom": -0.016, "energy_above_hull_meV_per_atom": 66, "cohesive_energy_eV_per_atom": 4.37, "band_gap_eV": 0.0, "states_at_fermi_level_per_eV_per_atom": 0.99, "unenhanced_sommerfeld_coefficient_mJ_per_K2_per_mol_of_atoms": 2.33, "density_g_per_cm3": 5.22, "volume_Å3_per_atom": 15.85, "magnetic_order": "antiferromagnetic", "kind_of_order_is_decided_in_this_method": true, "net_moment_μB_per_formula_unit": 0.0, "dimensions_of_bonding": 3, "is_polar": false, "nearest_neighbours_Å": {"V–Mn": 2.54, "Ti–Mn": 2.7}, "neighbours": {"Ti1": "2 Mn at 2.73 Å, 10 Ti at 2.80 to 3.04 Å and 1 V at 3.28 Å", "Ti2": "4 Mn (2 at 2.70, 1 at 3.02 and 1 at 3.07 Å), 3 V (2 at 2.73 and 1 at 3.31 Å) and 7 Ti (3 at 2.86, 2 at 2.89 and 2 at 3.04 Å)", "Ti3": "2 Mn at 2.70 Å and 10 Ti at 2.80 to 3.04 Å [anticuboctahedron]", "V": "4 Mn at 2.54 Å, 8 Ti (4 at 2.73, 2 at 3.28 and 2 at 3.31 Å) and 2 V at 3.04 Å", "Mn": "2 V at 2.54 Å, 8 Ti at 2.70 to 3.07 Å and 2 Mn at 3.04 Å [distorted anticuboctahedron]"}, "lowest_mixture_of_other_formulas": [{"formula": "Ti", "share_of_atoms": 0.556}, {"formula": "Ti2VMn3", "space_group": "P4/mmm", "share_of_atoms": 0.222, "formation_energy_eV_per_atom": -0.166, "structure_is_from": "Alexandria"}, {"formula": "TiV2Mn3", "space_group": "P4/mmm", "share_of_atoms": 0.222, "formation_energy_eV_per_atom": -0.199, "structure_is_from": "OQMD"}], "energy_above_that_mixture_meV_per_atom": 66}, "run_times": {"relaxation_and_ground_state": ["The learned potential PET-OMat, first guess at the structure, which DFT may not use (9 atoms): 10 s on 4 vCPUs (AMD EPYC).", "r²SCAN single point (9 atoms, 80 k-points, spin-polarised): 44 s on 4 vCPUs (AMD EPYC).", "r²SCAN single point, 3 runs (9 atoms, spin-polarised, light settings): from 35 s to 2.7 min (both of those: 320 k-points) on 16 vCPUs (AMD EPYC), summing to 3.9 min.", "r²SCAN relaxation, 3 runs (spin-polarised): from 29 s (9 atoms, 288 k-points, 7 steps) to 45 s (18 atoms, 144 k-points, 9 steps) on 16 vCPUs (AMD EPYC), summing to 1.7 min.", "r²SCAN single point (9 atoms, 432 k-points, light settings): 18 s on 4 vCPUs (Intel Xeon).", "r²SCAN single point, 32 runs (spin-polarised): from 12 s (9 atoms, 320 k-points, light settings) to 83 s (18 atoms, 160 k-points, light settings) on 16 vCPUs, summing to 17 min.", "r²SCAN single point with band energies (18 atoms, 320 k-points, bands at 236 k-points, spin-polarised): 4.0 min on 16 vCPUs (Intel Xeon).", "Together these used 7.1 vCPU-hours."]}}